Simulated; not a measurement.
{"formula": "Zr2V3Mo", "space_group": "R-3m", "property": "plasma frequency and Fermi velocity", "method": {"name": "r²SCAN", "program": "The DFT code and BoltzTraP2 26.3.1", "known_error": "In our tests on 28 metals, its plasma frequencies missed the measured ones by 13% in the median and were mostly too high, most of all in the magnets Fe and FeSn, at 1.7 and 2.6 times the measured."}, "notes": ["BoltzTraP2 interpolated the bands from 1458 irreducible k-points. The sums over the Fermi surface are at 300 K, without spin–orbit coupling. The plasma frequency is Drude's, unscreened. All electrons are taken to have one mean free path λ, which isn't calculated. Correlations that make electrons heavier are left out.", "These are the figures of the magnetic order that is given, and can change much with that order."], "caution": "The crystal's structure or ground state is in some doubt; see the notes after the results.", "structure": {"cell": {"a": 5.368, "c": 12.264}, "sites": [["Zr", "6c", 0, 0, 0.3743], ["V", "9d", 0.5, 0, 0.5], ["Mo", "3a", 0, 0, 0]], "relaxed_in": "r²SCAN", "starting_structure": "a calculated one from the Alexandria database"}, "values": {"plasma_frequency_eV": 3.71, "rms_fermi_velocity_1e5_m_per_s": 2.7, "resistivity_times_mean_free_path_1e-16_ohm_m2": 10.2, "lowest_plasma_frequency_eV": 3.57, "highest_plasma_frequency_eV": 3.96, "resistivity_times_mean_free_path_along_best_axis_1e-16_ohm_m2": 8.59, "resistivity_times_mean_free_path_along_worst_axis_1e-16_ohm_m2": 11.3, "spin_polarisation_of_current_percent": 5}, "ground_state": {"method": "r²SCAN", "program": "dft", "energy_above_hull_meV_per_atom": 15, "magnetic_order": "ferrimagnetic"}, "notes_on_the_results": {"notes": ["The plasma frequency is 3.57 eV in the ab plane and 3.96 along c, with a root mean square of 3.71.", "The resistivity times λ is 11.3 × 10⁻¹⁶ Ω m² in the ab plane and 8.59 along c, with a harmonic mean of 10.2.", "The mean plasma frequency is 2.68 eV for the majority spin and 2.56 eV for the minority spin, which add in squares. In these sums the two spins have 0.63 and 0.60 states per eV and atom, with root-mean-square velocities of 2.73 and 2.67 × 10⁵ m/s. With one relaxation time, the current's spin polarisation is 5%, in favour of the majority spin.", "The remaining notes are on the crystal's structure and ground state.", "DFT often gives a metal weak moments that the real one lacks, so this one's may not be real."]}, "run_times": {"this_property": ["r²SCAN single point with band energies, 6 runs (6 atoms, 810 k-points, spin-polarised): from 20 s (bands at 511 k-points) to 43 s (bands at 320 k-points) on 16 vCPUs, summing to 2.7 min.", "BoltzTraP2, band interpolation and Boltzmann transport, 3 runs (6 atoms): from 7 s (14 bands, 205 irreducible k-points) to 14 s (15 bands, 1,458 irreducible k-points) on 4 vCPUs (Intel Xeon), summing to 29 s.", "Together these used 45 vCPU-minutes."]}}